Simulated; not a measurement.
{"title": "CH₃Cl breaking its C–Cl bond, on bare Au(111)", "sort": "an etchant's dissociation", "process": "chemical etching, by neutral molecules or atoms in a vacuum, with no ions, light or solvent", "equation": "the surface + CH₃Cl(g) → CH₃ (on 1 Au) + Cl (on 3 Au)", "notation": "A star marks an atom that is bound to the rest of the solid, a dot a dangling bond, and (g) one molecule or atom in the gas.", "surface": "bare Au(111).", "molecules": ["CH₃Cl, chloromethane"], "series": [{"series": "A molecule breaks one of its bonds on a bare surface (the surface: bare Au(111))", "what_changes": "the etchant", "here": "CH₃Cl"}, {"series": "A molecule breaks one of its bonds on a bare surface (the etchant: CH₃Cl)", "what_changes": "the surface and its site", "here": "bare Au(111)"}], "method": {"slab": "The slab was cut from the bulk crystal, with 4 atomic layers. The lowest 2 are held at the bulk's places. For this record DFT relaxed all but the 32 held atoms of the slab's 64 (Au₆₄), in a periodic cell of 11.60 by 11.60 Å at 120° (1.16 nm²) that is 25 Å high.", "dft": "Plane-wave PAW DFT, with a cutoff of 510 eV (around which the plane waves fade out), a 4×4 mesh of k-points shifted from Γ by 0.5 and 0.5 of a step, Gaussian smearing of 0.2 eV and a dipole correction. Each gas is one molecule in a box, at the same cutoff. Structures were converged on r²SCAN+rVV10's own forces, to 0.03 eV/Å unless a doubt says otherwise, by our optimiser, in which a learned potential only chooses the next point. Each energy is then a single point with a search for lower electronic states, magnetic ones included. The values in rev-vdW-DF2 and RPBE are such single points on r²SCAN+rVV10's structures, and not those methods' own minima or saddles. RPBE has no dispersion term, so can put a state that dispersion binds, as it does a large adsorbed molecule, far too high.", "search": "Paths were searched with the potential PET-MAD (PET-MAD-S 1.6, learned from r²SCAN without spin), with D3(BJ) added. From 2 choices of reacting atoms it relaxed 95 poses with the bonds half made, tried to climb from 13 of them to saddles, and drove the bonds from 10 other starts, and found 14 paths, repeats included. The choices were of these sorts: with only Cl drawn to Au; with Cl drawn to Au and C to Au. 6 of the lowest paths were then tried in DFT. The record gives one that runs downhill from the gas if there is one, and otherwise the lowest, preferring those without side reactions. Each saddle has a negative curvature in DFT, and was followed down on both sides. A lower path, or another reaction altogether, may exist. Any barrier between the gas and the path's start wasn't searched for in DFT. Beside those counts, a second search from 31 new starts, with another learned potential, offered DFT two further paths. The lowest product was sought from poses of the whole gas, and then by 409 relaxations in another learned potential, with the fragments set down at random sites or as in like cases' products. DFT relaxed 3 of the forms that those searches gave. The times that are listed leave out those searches' runs on the potentials.", "zero_point_terms": "They are harmonic, from the vibrations of 7 atoms at and around the reacting bonds, with all the others held.", "warnings": "The optimiser's points go through the program's interface for dynamics, which can warn of a trajectory's energy whenever the search jumps to an unrelated structure. A real change of electronic state at a given structure shows against its single point, and is then listed as a doubt."}, "known_errors": ["This sort of step hasn't been checked against measurements. Where 17 saddles from the same search were set against experiments, mostly for small molecules on silicon and metals, r²SCAN+rVV10's energy from the gas was off by 0.38 eV on average (70% of their mean size), and too low in 16. In a related check of 14 measured bonds of H, O, Cl and I atoms to metals, r²SCAN+rVV10 overbound by a mean 12% (28% in the four with a halogen), where RPBE erred by 5%.", "In a random 44 steps with a whole barrier, a harder search from another seed moved that by a mean 0.04 eV (3%), and lowered no highest saddle by over 0.05 eV, but in two it found only a barrier 0.3 or 0.5 eV (5 or 48%) higher. Of eight with a partial or stray path, it lowered one by 1.05 eV (75% of those barriers' mean). Of 11 with no barrier, it gave a saddle in one. ", "Energies are electronic ones, extrapolated to no smearing, with no zero-point, thermal or entropy terms and no spin–orbit coupling. They hold for this slab and coverage, and the slab's size wasn't varied for this case."], "doubts": ["The slab lacks the real face's herringbone reconstruction."], "reacting_bonds": {"mechanism_searched": "One C–Cl bond parts. The halves were drawn towards open atoms of the surface, but are free to end anywhere, or to part further.", "site_and_mechanism": "with Cl drawn to Au and C to Au", "bonds_to_break": ["Cl69–C65"], "pairs_that_the_search_drew_together": ["Au49–Cl69", "Au50–C65"]}, "outcome": "One saddle was found on the path.", "values": [{"quantity": "barrier", "definition": "The energy of the saddle less that of the path's start.", "eV": {"r²SCAN+rVV10": 1.58, "rev-vdW-DF2": 1.55, "RPBE": 1.83}, "agreement": "The slab's 2 methods with dispersion span 0.03 eV, or 2% of r²SCAN+rVV10's value.", "zero_point_term_to_add_eV": {"r²SCAN+rVV10": -0.07}}, {"quantity": "saddle's energy from the gas", "definition": "The energy of the saddle less that of the reactants apart. It's negative where the saddle lies below the gas's level.", "eV": {"r²SCAN+rVV10": 1.16, "rev-vdW-DF2": 1.25, "RPBE": 2.05}, "agreement": "The slab's 2 methods with dispersion agree on the sign, and span 0.09 eV, or 8% of r²SCAN+rVV10's value. RPBE, without dispersion, has the same sign as r²SCAN+rVV10.", "zero_point_term_to_add_eV": {"r²SCAN+rVV10": -0.05}}, {"quantity": "reverse barrier", "definition": "The energy of the saddle less that of the path's end.", "eV": {"r²SCAN+rVV10": 1.59, "rev-vdW-DF2": 1.38, "RPBE": 1.3}, "agreement": "The slab's 2 methods with dispersion span 0.21 eV, or 13% of r²SCAN+rVV10's value.", "zero_point_term_to_add_eV": {"r²SCAN+rVV10": -0.01}}, {"quantity": "largest rise", "definition": "Each method's own largest rise from one state to a later one, between the reactants and the products, among the states that it calculated. In r²SCAN+rVV10 it's from the path's start to the saddle.", "eV": {"r²SCAN+rVV10": 1.58, "rev-vdW-DF2": 1.55, "RPBE": 2.05}, "agreement": "The slab's 2 methods with dispersion span 0.03 eV, or 2% of r²SCAN+rVV10's value.", "zero_point_term_to_add_eV": {"r²SCAN+rVV10": -0.07}}, {"quantity": "adsorption energy", "definition": "The energy of the path's start less that of the reactants apart. It's negative where the gas binds, before it reacts. Only places near the reacting sites were searched.", "eV": {"r²SCAN+rVV10": -0.42, "rev-vdW-DF2": -0.3, "RPBE": 0.22}, "agreement": "The slab's 2 methods with dispersion agree on the sign, and span 0.12 eV, or 29% of r²SCAN+rVV10's value. RPBE, without dispersion, has the opposite sign to r²SCAN+rVV10.", "zero_point_term_to_add_eV": {"r²SCAN+rVV10": 0.02}}, {"quantity": "reaction energy", "definition": "The energy of the path's end less that of the reactants apart. It's negative where the step releases energy. The product is the minimum in which this path ends, and may not be the lowest.", "eV": {"r²SCAN+rVV10": -0.43, "rev-vdW-DF2": -0.13, "RPBE": 0.75}, "agreement": "The slab's 2 methods with dispersion agree on the sign, and span 0.30 eV, or 70% of r²SCAN+rVV10's value. RPBE, without dispersion, has the opposite sign to r²SCAN+rVV10.", "zero_point_term_to_add_eV": {"r²SCAN+rVV10": -0.04}}], "rate_constants": {"about": "log₁₀ of rates in s⁻¹ over one saddle at one site, by harmonic transition-state theory. Each takes its method's energies, and r²SCAN+rVV10's quantum vibrations of the atoms that the zero-point terms cover, with those under 50 cm⁻¹ raised to that. The spread is that of the methods with dispersion. It isn't the whole error, since tunnelling, other paths, anharmonic motion and the other atoms' entropy are left out. None is given where a barrier is too low for the theory, or from a molecule that the method binds by under 3kT. They haven't been checked against measurements, and aren't rates of growth or etching.", "tables": [{"of": "From the gas over the saddle. It's for a free site and an ideal gas at 1 Torr, and holds while adsorbed molecules mostly desorb again. None is given where they would mostly fill the site.", "rates": [{"celsius": 25, "log10_per_second": {"r²SCAN+rVV10": -17.0, "rev-vdW-DF2": -18.4, "RPBE": -31.9}, "spread_in_decades": 1.4}, {"celsius": 250, "log10_per_second": {"r²SCAN+rVV10": -8.5, "rev-vdW-DF2": -9.3, "RPBE": -17.0}, "spread_in_decades": 0.8}, {"celsius": 600, "log10_per_second": {"r²SCAN+rVV10": -3.7, "rev-vdW-DF2": -4.2, "RPBE": -8.8}, "spread_in_decades": 0.5}]}, {"of": "From the path's start over the saddle. The molecule can desorb instead, so this doesn't rank gases by how readily they react.", "rates": [{"celsius": 25, "log10_per_second": {"r²SCAN+rVV10": -13.6, "rev-vdW-DF2": -13.1, "RPBE": null}, "spread_in_decades": 0.5}, {"celsius": 250, "log10_per_second": {"r²SCAN+rVV10": -2.6, "rev-vdW-DF2": -2.3, "RPBE": null}, "spread_in_decades": 0.3}, {"celsius": 600, "log10_per_second": {"r²SCAN+rVV10": 3.4, "rev-vdW-DF2": 3.5, "RPBE": null}, "spread_in_decades": 0.1}]}, {"of": "Backwards from the path's end over the saddle.", "rates": [{"celsius": 25, "log10_per_second": {"r²SCAN+rVV10": -14.5, "rev-vdW-DF2": -10.8, "RPBE": -9.5}, "spread_in_decades": 3.7}, {"celsius": 250, "log10_per_second": {"r²SCAN+rVV10": -2.9, "rev-vdW-DF2": -0.9, "RPBE": -0.1}, "spread_in_decades": 2.0}, {"celsius": 600, "log10_per_second": {"r²SCAN+rVV10": 3.2, "rev-vdW-DF2": 4.5, "RPBE": 4.9}, "spread_in_decades": 1.3}]}]}, "notes": ["A separate search over sites and conformers found no product of this equation alone that lies more than 0.05 eV below this path's."], "states": {"about": "All of these are r²SCAN+rVV10's, unless a key names another method. An atom's number is its place in the cell, and a bonded neighbour is any atom within about 1.3 times the sum of the covalent radii, which at a saddle can be a mere contact. Energies count from the surface before the step, with any arriving gas far away. An imaginary wavenumber is from DFT's curvature along a direction that the optimiser's model gave, so its size is a lower limit. Stiff vibrations are the harmonic ones above 1300 cm⁻¹, of the atoms around the reacting bonds alone. Where a molecule has no bound empty level, its LUMO is a state of its box. A d band's centre is taken from 10 eV below the Fermi level to 5 eV above. The dipole is the whole cell's, and is positive where its positive end is on top.", "in_order": [{"state": "the surface before the step", "is": "a minimum", "bonded_neighbours_Å": {"Au49": "9 Au at 2.90 to 2.92", "Au50": "9 Au at 2.90 to 2.92"}, "bader_charges_e": {"Au49": -0.03, "Au50": -0.03}, "work_function_eV": 5.26, "d_band_centres_from_the_fermi_level_eV": {"Au49": -3.68, "Au50": -3.68}, "dipole_e_Å": -0.01}, {"state": "the arriving gas", "is": "a molecule of CH₃Cl", "lengths_Å": {"Cl69–C65": 1.78}, "stiff_vibrations_per_cm": [1375, 1478, 1480, 3066, 3168, 3169], "bonded_neighbours_Å": {"C65": "H68 1.09, H67 1.09, H66 1.09, Cl69 1.78", "Cl69": "C65 1.78"}, "bader_charges_e": {"C65": 0.17, "Cl69": -0.3}, "homo_lumo_gap_eV": {"r²SCAN+rVV10": 7.02}}, {"state": "the path's start", "is": "a minimum", "energy_eV": -0.42, "lengths_Å": {"Cl69–C65": 1.79, "Au49–Cl69": 2.93, "Au50–C65": 3.59}, "stiff_vibrations_per_cm": [1363, 1462, 1463, 3051, 3147, 3168], "bonded_neighbours_Å": {"Au49": "9 Au at 2.90 to 2.92", "Au50": "9 Au at 2.88 to 2.92", "C65": "H68 1.09, H66 1.09, H67 1.09, Cl69 1.79", "Cl69": "C65 1.79"}, "bader_charges_e": {"Au49": 0.03, "Au50": -0.05, "C65": 0.14, "Cl69": -0.27, "sum over the atoms from the gas": 0.04}, "work_function_eV": 4.81, "dipole_e_Å": 0.28}, {"state": "the saddle", "is": "a saddle", "energy_eV": 1.16, "lengths_Å": {"Cl69–C65": 2.43, "Au49–Cl69": 2.57, "Au50–C65": 2.56}, "imaginary_wavenumber_per_cm": 529, "stiff_vibrations_per_cm": [1352, 1426, 3072, 3249, 3333], "bonded_neighbours_Å": {"Au49": "Cl69 2.57, 9 Au at 2.88 to 3.11", "Au50": "9 Au at 2.80 to 3.11", "C65": "H66 1.07, H67 1.07, H68 1.09", "Cl69": "Au49 2.57"}, "bader_charges_e": {"Au49": 0.09, "Au50": -0.01, "C65": -0.06, "Cl69": -0.39, "sum over the atoms from the gas": -0.14}, "work_function_eV": 5.18, "dipole_e_Å": 0.05}, {"state": "the path's end", "is": "a minimum", "energy_eV": -0.43, "lengths_Å": {"Cl69–C65": 4.29, "Au49–Cl69": 2.62, "Au50–C65": 2.11}, "stiff_vibrations_per_cm": [1429, 1434, 3043, 3160, 3163], "bonded_neighbours_Å": {"Au49": "Cl69 2.62, Au33 2.78, Au61 2.83, Au50 2.85, Au36 2.91, Au64 2.92, Au37 2.92, Au54 2.99", "Au50": "C65 2.11, 9 Au at 2.83 to 3.06", "C65": "H68 1.09, H67 1.09, H66 1.09, Au50 2.11", "Cl69": "Au49 2.62, Au53 2.63, Au52 2.71"}, "bader_charges_e": {"Au49": 0.09, "Au50": 0.07, "C65": -0.1, "Cl69": -0.44, "sum over the atoms from the gas": -0.45}, "work_function_eV": 5.21, "dipole_e_Å": 0.03, "other_bonds_since_the_reactants": "Au52–Cl69 and Au53–Cl69 formed"}]}, "structures": {"about": "Positions in Å of the reacting groups and the atoms that hold them, with the vacuum along +z. The minima and saddles are r²SCAN+rVV10's. The slab is periodic in its plane, so two bonded atoms may be printed a cell apart.", "the path's start": "Au49 -0.02 6.70 13.10; Au50 -1.47 9.23 13.09; Au52 1.45 4.18 13.10; Au53 2.90 6.70 13.10; C65 -0.84 8.13 16.44; H66 -0.28 8.96 16.01; H67 -1.83 8.07 16.00; H68 -0.88 8.20 17.52; Cl69 0.03 6.62 16.03", "the saddle": "Au49 0.02 6.64 13.13; Au50 -1.53 9.33 13.15; Au52 1.46 4.15 13.10; Au53 2.93 6.69 13.09; C65 -1.11 8.59 15.56; H66 -0.16 8.84 15.14; H67 -1.80 7.89 15.14; H68 -1.41 9.12 16.47; Cl69 0.11 6.49 15.70", "the path's end": "Au49 -0.16 6.76 13.07; Au50 -1.48 9.27 13.28; Au52 1.43 4.05 13.09; Au53 3.03 6.78 13.09; C65 -1.41 9.18 15.38; H66 -0.36 9.11 15.67; H67 -1.95 8.28 15.69; H68 -1.88 10.08 15.77; Cl69 1.42 5.97 15.01"}, "run_times": ["search for the step's paths with the learned potential PET-MAD and D3(BJ) (69 atoms): 2,201 s on 16 vCPUs (AMD EPYC).", "starts for a second search with the learned potential PET-MAD and D3(BJ) (69 atoms): 117 s on 8 vCPUs (AMD EPYC).", "searches for saddles and their ends with a learned potential, and not DFT (69 atoms): 147 s on one shared H100.", "single points on a second search's paths with the learned potential PET-MAD and D3(BJ) (69 atoms): 45 s on 4 vCPUs (AMD EPYC).", "r²SCAN+rVV10 relaxation, with the learned potential PET-MAD choosing the steps, 5 runs (64 to 69 atoms): 180 to 563 s each on 16 vCPUs (AMD EPYC, AMD EPYC 9755, Intel Xeon 6975P-C).", "r²SCAN+rVV10 single point, with a search for lower electronic states, 8 runs (64 to 69 atoms): 688 to 1,402 s each on 16 vCPUs (AMD EPYC, AMD EPYC 9755, Intel Xeon, Intel Xeon 6975P-C).", "r²SCAN+rVV10 relaxation of a molecule in the DFT code, with the learned potential PET-MAD choosing the steps (5 atoms): 14 s on 8 vCPUs (AMD EPYC).", "r²SCAN+rVV10 single point of a molecule in the DFT code, with a search for lower electronic states (5 atoms): 18 s on 8 vCPUs (AMD EPYC).", "r²SCAN+rVV10 search for saddles and their ends in the DFT code, with the learned potential PET-MAD choosing the steps (69 atoms): 8,615 s on 16 vCPUs (Intel Xeon).", "rev-vdW-DF2 single point of a molecule in the DFT code, with a search for lower electronic states (5 atoms): 15 s on 8 vCPUs (AMD EPYC).", "RPBE single point of a molecule in the DFT code, with a search for lower electronic states (5 atoms): 9 s on 8 vCPUs (AMD EPYC).", "rev-vdW-DF2 single point, with a search for lower electronic states (64 atoms): 341 s on 16 vCPUs (AMD EPYC).", "RPBE single point, with a search for lower electronic states (64 atoms): 605 s on 16 vCPUs (AMD EPYC 9755).", "rev-vdW-DF2 single points on 3 structures in the DFT code, with a search for lower electronic states (69 atoms): 2,371 s on 16 vCPUs (AMD EPYC).", "RPBE single points on 3 structures in the DFT code, with a search for lower electronic states (69 atoms): 2,356 s on 16 vCPUs (AMD EPYC 9755).", "r²SCAN+rVV10 force constants by finite differences in the DFT code, 4 runs (64 to 69 atoms): 926 to 3,644 s each on 16 vCPUs (AMD EPYC, AMD EPYC 9755).", "r²SCAN+rVV10 force constants by finite differences in the DFT code (5 atoms): 63 s on 8 vCPUs (AMD EPYC)."]}